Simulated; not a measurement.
{"title": "Diffusion of Mo through Re, by vacancies", "series": ["Guests in Re, on the host's site", "Mo in elemental metals, on the host's site"], "method": "Plane-wave PAW DFT in our DFT code, in a neutral periodic cell of the ideal crystal, of fixed size, at 0 K, with no zero-point energy or spin–orbit coupling. The learned potential PET-OMat-S 1.0 proposed starting structures, and gives none of the values. r²SCAN relaxed them with quicker settings: a 2×2×2 k-mesh, a smearing of 0.2 eV, coarser grids, larger cores for a host's late metals, and plane waves that fade out around 390 eV. r²SCAN's energies are single points at those structures, on a 6×6×5 mesh (interpolated from a coarser one) with that cutoff at 450 eV and a search for lower electronic and magnetic states, and are extrapolated from a smearing of 0.1 eV to none. PBEsol, RPBE and optB86b-vdW gave single points on the coarse mesh, with spin only where r²SCAN has moments and with those structures stretched to each one's own lattice, and take r²SCAN's correction for the mesh.", "search": "The potential found 7 forms and tried 29 paths between them. r²SCAN then made 8 relaxations, screened the saddles that could matter by single points, and made 9 climbing-image elastic bands, from bent starts. No saddle's vibrations were calculated. The search allows one vacancy, within 5.0 Å of the guest, and at most one host atom on a wrong site, so it leaves out clusters of vacancies. This is diffusion through the perfect lattice, while in a real film grain boundaries are often much faster.", "definitions": "The migration barrier is the highest saddle of the lowest path found on which the guest can travel without end, over the defect's lowest form. The pair has to travel as a whole, so the vacancy must also get round the guest, or leave it and come back. A binding energy is positive where the two attract. The activation energies are the highest saddle over the lone guest on its site, with and without the cost of making the vacancy, and hold at low temperature while few guests are paired. But where a vacancy costs less than the binding energy, most guests on these sites are paired in equilibrium, so the one with equilibrium vacancies counts from the pair, and equals the migration barrier. Clusters aren't allowed for. A guest that prefers another sort of site has to pay that difference too. A removed host atom joins the host. A relaxation volume is by how much the defect would swell the crystal at a fixed shape (which the bulk modulus also assumes), and directions are on the conventional cell's three axes.", "known_errors": "Against measurements, the main method's activation energies were 7% off on average (0.23 eV, and at worst 32% too low, for Pt in Pt) for self-diffusion in 9 metals, and 6% off on average (0.22 eV, and at worst 17% too high, for Al in Zr) for 14 solutes in Ni, W, Ti and Zr. Differences between guests in one host were off by 0.28 eV, which is 74% of their mean size, and 10 of the 11 over 0.3 eV had the right sign. That misses our mark for the differences. The barrier wasn't checked apart from the other terms. In tests, a final mesh 1.6 times as dense moved 9 barriers by 0.01 eV on average (0.4% of their size, and 0.03 eV at most), and 21 vacancies' formation energies by 0.03 eV on average (1.4% of their size, and 0.13 eV at most). Cells of twice the size moved 14 barriers by 0.09 eV on average (3.0% of their size, and 0.39 eV at most), and 12 vacancies' formation energies by 0.07 eV on average (2.3% of their size, and 0.29 eV at most). VASP in our DFT code's place moved 7 barriers by 0.01 eV on average (0.3% of their size, and 0.02 eV at most), and 4 vacancies' formation energies by 0.01 eV on average (0.3% of their size, and 0.02 eV at most). The search can miss a lower path or form. Of 53 routes that a test searched again, twice as hard and with other potentials, 4 ended with a saddle or a resting form over 0.1 eV lower, and 2 with one that much higher, by up to 23% of the barrier. Binding energies are less sure in proportion. The denser mesh moved 7 of them by 0.03 eV on average (9% of their size, and 0.06 eV at most), and the larger cells moved 10 by 0.04 eV (10%, and 0.14 eV at most).", "host": {"name": "Re", "structure": "hexagonal close-packed", "space_group": "P6_3/mmc (194)", "r²SCAN lattice constants, Å": [2.759, 2.759, 4.46], "r²SCAN bulk modulus, GPa": 387, "supercell": "96 sites, at least 11.04 Å from their images"}, "values": {"migration barrier, eV": {"r²SCAN": 1.62, "PBEsol": 1.72, "RPBE": 1.56, "optB86b-vdW": 1.67}, "vacancy's formation energy, eV": {"r²SCAN": 3.25, "PBEsol": 3.49, "RPBE": 3.13, "optB86b-vdW": 3.33}, "activation energy with equilibrium vacancies, eV": {"r²SCAN": 4.74, "PBEsol": 5.1, "RPBE": 4.57, "optB86b-vdW": 4.9}, "binding energy of the lowest pair, eV": {"r²SCAN": 0.14, "PBEsol": 0.12, "RPBE": 0.12, "optB86b-vdW": 0.11}, "activation energy at a fixed concentration of vacancies, eV": {"r²SCAN": 1.48, "PBEsol": 1.6, "RPBE": 1.45, "optB86b-vdW": 1.56}, "r²SCAN binding energy of a pair 4.77 Å apart, partly with the quicker settings, eV": 0.03, "the path's highest hop that moves the guest": {"in which": "the guest moves 2.49 Å", "its top over the lowest pair, eV": {"r²SCAN": 0.75, "PBEsol": 0.91, "RPBE": 0.78, "optB86b-vdW": 0.9}}, "directions": "That barrier is for travel within the (0 0 1) plane or any equivalent. A vacancy that goes further than 5.0 Å from the guest wasn't tried, and might open more directions at that barrier.", "migration barrier in all three dimensions (an upper bound), eV": {"r²SCAN": 1.69, "PBEsol": 1.79, "RPBE": 1.63, "optB86b-vdW": 1.73}, "agreement": "r²SCAN, PBEsol, RPBE and optB86b-vdW put the migration barrier from 1.56 to 1.72 eV, a spread of 10% of r²SCAN's value."}, "rates": {"about": "Each is log₁₀ of a rate in s⁻¹, as ν exp(−E/kT) with that functional's energy. ν is 2.5 THz, the frequency in a sine-shaped well of the limiting hop's r²SCAN height, length and mass. That leaves out the entropy and the number of equivalent hops, which can add two or more decades, and an error of 0.1 eV is 0.75 decades at 400 °C.", "one pair's passages over the highest saddle": {"100 °C": {"r²SCAN": -9.5, "PBEsol": -10.9, "RPBE": -8.7, "optB86b-vdW": -10.2}, "400 °C": {"r²SCAN": 0.3, "PBEsol": -0.5, "RPBE": 0.7, "optB86b-vdW": -0.1}, "800 °C": {"r²SCAN": 4.8, "PBEsol": 4.3, "RPBE": 5.1, "optB86b-vdW": 4.6}}, "one guest atom's, with equilibrium vacancies": {"100 °C": {"r²SCAN": -51.6, "PBEsol": -56.4, "RPBE": -49.4, "optB86b-vdW": -53.8}, "400 °C": {"r²SCAN": -23.1, "PBEsol": -25.8, "RPBE": -21.9, "optB86b-vdW": -24.3}, "800 °C": {"r²SCAN": -9.8, "PBEsol": -11.5, "RPBE": -9.1, "optB86b-vdW": -10.6}}}, "the lowest form, in r²SCAN": {"form": "The guest is on a site of Re, 0.13 Å from its centre. Empty site: Re (2.6 Å from the guest).", "guest's nearest atoms' distances, Å": {"Re": [2.7, 2.7, 2.71, 2.71, 2.77, 2.77, 2.82, 2.82, 2.83, 2.83, 2.87]}, "guest's Bader charge, e": 0.59, "guest's Bader volume, Å³": 14.0, "guest's moment, μB": 0.0, "relaxation volume, Å³": -3.6, "atoms around the guest (x y z from it, Å)": "Re 2.70 0.02 -0.08; Re 1.33 -2.35 -0.08; Re -0.10 1.62 2.16; Re -1.46 -0.73 2.16; Re 1.31 2.44 -0.10; Re -1.46 -2.36 -0.10; Re -0.07 1.63 -2.31; Re -1.44 -0.76 -2.31; Re -1.44 2.43 -0.10; Re -2.83 0.04 -0.10; Re 1.31 -0.76 -2.44"}, "the highest saddle, in r²SCAN": {"on a hop in which": "an atom of Re moves 2.63 Å", "that atom's nearest atoms' distances, Å": {"Re": [2.54, 2.54, 2.54, 2.54, 3.01, 3.01, 3.04, 3.04]}, "guest's nearest atoms' distances, Å": {"Re": [2.69, 2.69, 2.71, 2.72, 2.78, 2.79, 2.8, 2.81, 2.84, 2.84, 2.87, 3.32]}, "guest's Bader charge, e": 0.6, "guest's Bader volume, Å³": 13.6, "guest's moment, μB": 0.0, "relaxation volume, Å³": -2.0, "atoms around the guest (x y z from it, Å)": "Re -2.69 0.01 -0.06; Re -1.34 -2.33 -0.07; Re 1.56 -0.76 2.08; Re 0.12 1.75 2.08; Re 1.45 -2.38 -0.08; Re -1.33 2.45 -0.08; Re 1.43 -0.76 -2.29; Re 0.05 1.63 -2.29; Re 2.84 0.05 -0.11; Re 1.46 2.43 -0.11; Re -1.34 -0.76 -2.42; Re -0.66 -0.37 3.24"}, "path": {"about": "Energies here are r²SCAN's with the quicker settings, over form A, which is the lowest with the final ones. These hops can be repeated without end, and each round advances the guest by 1.38 Å along [0 1 0] on average.", "forms": {"A": {"energy, eV": 0.0, "form": "The guest is on a site of Re, 0.13 Å from its centre. Empty site: Re (2.6 Å from the guest)."}, "B": {"energy, eV": 0.07, "form": "The guest is on a site of Re, 0.13 Å from its centre. Empty site: Re (4.6 Å from the guest)."}}, "hops": [{"from": "A", "to": "B", "in which": "an atom of Re moves 2.63 Å", "top, eV": 1.67}, {"from": "B", "to": "A", "in which": "an atom of Re moves 2.63 Å", "top, eV": 1.67}, {"from": "A", "to": "A", "in which": "the guest moves 2.49 Å", "top, eV": 0.86}]}, "run_times": ["r²SCAN relaxation of the perfect supercell, in our DFT code (96 atoms): 49 s on 16 vCPUs (AMD EPYC).", "r²SCAN single points at the full cutoff, on the fine mesh with a search for lower electronic states, and on the coarse mesh, in our DFT code, 8 runs (95 to 96 atoms): 520 to 1,054 s each on 16 vCPUs (AMD EPYC, Intel Xeon).", "single points in PBEsol, RPBE, optB86b-vdW, in our DFT code, 4 runs (95 to 96 atoms): 114 to 1,370 s each on 8 vCPUs (AMD EPYC).", "relaxations of a reference crystal or molecule in each functional, in our DFT code, 4 runs (1 to 2 atoms): 5 to 14 s each on 8 vCPUs (AMD EPYC).", "a search for forms and paths with the learned potential PET-OMat-S 1.0, which only proposes structures (95 atoms): 190 s on 8 vCPUs (AMD EPYC).", "a stretch of the search for the lowest path, which is many r²SCAN relaxations and elastic bands, in our DFT code, 2 runs (95 atoms): 649 to 3,129 s each on 16 vCPUs (AMD EPYC).", "a search for single sites' forms with the learned potential PET-OMat-S 1.0, which only proposes structures, 2 runs (95 to 96 atoms): 67 to 129 s each on 4 vCPUs (AMD EPYC).", "r²SCAN relaxations of one site, in our DFT code, 2 runs (95 to 96 atoms): 41 to 224 s each on 8 vCPUs (AMD EPYC, Intel Xeon)."]}